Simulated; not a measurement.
{"formula": "TiNbPd2", "space_group": "P4/mmm", "property": "orbital make-up of the electronic states", "method": {"name": "r²SCAN, with Löwdin's projections of the states", "program": "our DFT code", "known_error": "In our tests on 61 crystals, our DFT code and VASP agreed within 0.05 eV on a centre and 1 point on a share nine times in ten, but another choice of orbitals often changes a share by 10 to 60% of itself, and typically moves a centre by 0.1 eV, or by 0.3 for an early metal's d and 0.7 for a metal's p."}, "notes": ["Our DFT code projects the states on free atoms' orbitals, made orthogonal by Löwdin's method, and our own script averages over energy, so counts and shares are approximate.", "A shell's centre is the mean energy of the middle 80% of its filled states, over all its element's atoms, and its marks are the means around their 10% and 90% points. Its count includes its share of the bonds, so a formally empty shell has one too.", "Energies are from the Fermi level, and states are counted down to −12 eV, or −17 for Ti 3d and Nb 4d. A shell may have gaps between its marks, so its centre is a mean and needn't be a level. Weight in a distant band can pull a mark far out, and the centre too.", "Densities of states are of both spins, and are converged to about 5%, except beside narrow peaks and in dips. Those at the Fermi level are averaged over about 0.1 eV, so beside a steep edge they take in its tail.", "The rest of the states lies in shells that aren't named, such as most elements' outer s, or in no orbital, as between the atoms. Most metals' empty p shells aren't projected on, so their neighbours' counts and shares take in part of that weight."], "structure": {"cell": {"a": 3.951, "c": 4.018}, "sites": [["Ti", "1a", 0, 0, 0], ["Nb", "1c", 0.5, 0.5, 0], ["Pd", "2e", 0, 0.5, 0.5]], "relaxed_in": "r²SCAN", "starting_structure": "a calculated one from the Alexandria database"}, "values": {"filled_shells": {"Ti 3d": {"electrons_per_atom": 2.8, "centre_eV": -1.59, "lower_mark_eV": -4.6, "upper_mark_eV": -0.2}, "Nb 4d": {"electrons_per_atom": 4.3, "centre_eV": -2.14, "lower_mark_eV": -4.9, "upper_mark_eV": -0.3}, "Pd 4d": {"electrons_per_atom": 9.2, "centre_eV": -3.79, "lower_mark_eV": -5.1, "upper_mark_eV": -2.0}}, "states_at_the_fermi_level_per_eV_per_atom": 1.04, "mean_states_per_eV_per_atom_in_ranges_from_the_fermi_level": {"−1.5 to 0 eV": 0.95, "−0.3 to 0 eV": 1.01, "0 to 0.3 eV": 0.96, "0 to 1.5 eV": 0.91}, "shares_at_the_fermi_level_percent": {"Nb 4d": 39, "Ti 3d": 32, "Pd 4d": 17, "the rest": 12}, "states_at_the_fermi_level_per_eV_per_atom_of_its_element": {"Ti 3d": 1.35, "Nb 4d": 1.62, "Pd 4d": 0.35}}, "ground_state": {"method": "r²SCAN", "program": "our DFT code", "energy_above_hull_meV_per_atom": 110, "magnetic_order": "none"}, "notes_on_the_results": {"notes": ["Within 1.5 eV of the Fermi level the density of states, per eV and atom and averaged over about 0.1 eV, is highest (1.38) at +1.40 eV. Within 1.5 eV of the Fermi level it is lowest (0.61) at +0.55 eV."]}, "run_times": {"this_property": ["Our DFT code, r²SCAN single point with density of states (4 atoms, 9×9×9 k-mesh, 4,624-point k-mesh for the density of states): 25 s on 4 vCPUs (Intel Xeon)."]}}